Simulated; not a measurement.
{"formula": "MnCo2Al3", "space_group": "P4/mmm", "property": "surface energy and work function", "of": {"face": "(1 0 0)", "termination": "half a plane of MnCo2, with 3 Al at 1.43 Å beneath it as cut"}, "method": {"name": "r²SCAN on a slab", "program": "dft", "known_error": "In our r²SCAN tests on four faces of Fe and Ni, work functions were 0.25 to 1.0 eV too low, and Fe's mean surface energy matched measurement; other magnets' are untested."}, "notes": ["The slab was started in the crystal's magnetic order, and no other was tried at the face.", "The surface stress is rough: in our test on one face of a metal, it went from 0.8 to 1.9 N/m with the mesh and the thickness.", "The moments are sizes, for each element's outermost atoms, however deep those lie. Each is within a sphere whose radius is about 0.4 of its atom's shortest bond, so a change in that bond at the face changes the value by that alone.", "The cut leaves half of one plane on each side, and a face that ends in a whole plane can have very different values.", "The cut breaks 31.7 Co–Al (2.44 to 2.47 Å), 15.9 Mn–Al (2.60 Å), 11.9 Al–Al (2.87 Å), 11.9 Co–Co (2.82 to 2.87 Å) and 4.0 Mn–Mn (2.87 Å) bonds per nm², for the two new faces together.", "The slab is bare and stoichiometric. A learned potential (PET-OMat) chose its cut and starting positions, from which r²SCAN relaxed it. A reconstruction may have been missed, and no other thickness was tried.", "The remaining notes are on the crystal's structure and ground state.", "r²SCAN puts the magnetic metals Cr, Fe and Co too low in energy beside many of their compounds, so one that has been made can seem unstable, most of all where that element is among its competing phases.", "r²SCAN can give a metal moments that are too large, or that the real one lacks, and can choose the wrong order."], "structure": {"cell": {"a": 2.865, "c": 8.795}, "sites": [["Mn", "1a", 0, 0, 0], ["Co", "2g", 0, 0, 0.3399], ["Al", "1d", 0.5, 0.5, 0.5], ["Al", "2h", 0.5, 0.5, 0.1857]], "relaxed_in": "r²SCAN", "starting_structure": "a calculated one from the Alexandria database", "slab": {"atoms": 48, "thickness_A": 11.5, "surface_cell": {"a": 2.87, "b": 17.59, "gamma": 90.0}}}, "values": {"surface_energy_J_per_m2": 2.43, "work_function_eV": 3.96, "tensile_surface_stress_averaged_over_directions_N_per_m": 1.7, "outer_atoms_move_out_from_slab_middle_A": {"Mn": 0.25, "Co": 0.01}, "moment_within_spheres_of_topmost_atoms_μB": {"Mn": 4.11, "Co": 1.49}, "their_moment_within_spheres_in_the_crystal_μB": {"Mn": 2.78, "Co": 0.69}}, "ground_state": {"method": "r²SCAN", "program": "dft", "energy_above_hull_meV_per_atom": 15, "magnetic_order": "antiferromagnetic"}, "notes_on_the_results": {"notes": ["Another cut of this face gives 2.45 J/m², as the mean of its two sides.", "Another cut of this face gives 2.46 J/m²."]}, "run_times": {"this_property": ["The learned potential PET-OMat, first guess at the structure, which DFT may not use (12 atoms): 10 s on 4 vCPUs (AMD EPYC).", "The learned potential PET-OMat, screening and relaxations of candidate slabs, 4 runs: from 25 s (at most 96 atoms, 1 face) to 1.7 min (at most 144 atoms, 3 faces) on 16 vCPUs, summing to 4.5 min.", "r²SCAN relaxation in a fixed cell, 5 runs (spin-polarised, cell with vacuum): from 34 s (12 atoms, 169 k-points, 4 steps) to 7.1 min (48 atoms, 39 k-points, 5 steps) on 16 vCPUs (Intel Xeon), summing to 16 min.", "r²SCAN single point, 8 runs (spin-polarised): from 27 s (12 atoms, 1,444 k-points) to 7.2 min (48 atoms, 76 k-points, cell with vacuum) on 16 vCPUs, summing to 24 min.", "Together these used 12 vCPU-hours.", "These runs were for 5 cuts of its faces together."]}}